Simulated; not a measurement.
{"formula": "SiO2", "space_group": "P3_221", "property": "second-order optical susceptibility", "method": {"name": "r²SCAN perturbation theory to third order, for the electrons at low frequency with the ions held", "program": "The DFT code, with our own scripts for the figures over directions", "known_error": "In our tests on 17 crystals with gaps over 1.5 eV in r²SCAN, a main entry was typically 15% from the one measured with infrared light and at worst 3 times it, in NaNO₂, and small entries were far rougher."}, "notes": ["The response has local fields but no excitons, and keeps r²SCAN's own gap, which is about 6.6 eV on its k-mesh, though a mesh can miss the band edges.", "d is half of χ⁽²⁾, in Voigt's notation with x along a and z along c. Symmetry, and Kleinman's at low frequency, gives the entries that aren't listed, and all change sign in the inverted crystal.", "A powder's d is Kurtz and Perry's root mean square over orientations, which ignores phase matching. The largest d is a size, without its sign.", "Miller's ratio is the powder's d over the cube of the mean linear susceptibility.", "The remaining notes are on the crystal's structure and ground state.", "The gap in r²SCAN is typically 20 to 30% too narrow, by our tests."], "values": {"powder_d_pm_per_V": 0.24, "largest_d_with_pump_and_harmonic_polarised_alike_pm_per_V": 0.34, "light_polarised_for_that_d": "along a", "d_pm_per_V": {"d11": 0.34}, "refractive_indices_for_light_polarised": {"across c": 1.54, "along c": 1.549}, "miller_ratio_pm_per_V": 0.09}, "measured": ["Measured: refractive index 1.553 (quartz, single crystal, at 450 nm, in the basal plane).", "Measured: refractive index 1.5534 (quartz, single crystal, at 589 nm, along c, unirradiated).", "Measured: refractive index 1.55 (quartz, at 550 nm, along c, 300 K).", "Measured: refractive index 1.48 (quartz, at 3500 nm, in the basal plane)."], "structure": {"cell": {"a": 4.922, "c": 5.417}, "sites": [["Si", "3a", 0.4692, 0, "2/3"], ["O", "6c", 0.1446, 0.7313, 0.5485]], "relaxed_in": "r²SCAN", "starting_structure": "a measured one from the Crystallography Open Database"}, "ground_state": {"method": "r²SCAN", "program": "dft", "energy_above_hull_meV_per_atom": 0, "magnetic_order": "none"}, "run_times": {"this_property": ["r²SCAN DFPT Raman tensors and χ⁽²⁾ with their ground state (9 atoms, 48 k-points, 4×4×4 k-mesh for the field's response in a reduced basis): 99 s on 16 vCPUs (AMD EPYC)."]}}